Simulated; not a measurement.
{"series": "Core levels after adsorption of AsH3 on Ru(0001)", "what_changes": "how the surface is ended", "about": "These values are gathered from the members' own records, and the series may have further members that aren't given here. A pair of members is compared in the methods that have both. The methods disagree on it if two put it in opposite orders, each by more than any stated margin, and it's otherwise too close to tell if one is within that margin. Signs are counted likewise. A percentage is null where the mean size is within the margin. Agreement between methods doesn't show that they're right.", "quantities": [{"quantity": "As 3d5/2 binding energy from the Fermi level, in eV", "methods_and_checks": ["Plane-wave PAW DFT in VASP 6.6.1, as the difference of total energies with and without a core hole, corrected on a surface for the hole's periodic images. Each functional takes the same structure, which r²SCAN+rVV10 in our DFT code relaxed, mostly from a learned potential's proposal. Each element's binding energies are tied to one measured line, so the functionals' agreement on their size shows little, and it's their changes between members that test them. The runs have a frozen core, and on our test molecules r²SCAN's 2p shifts of Al, Si, P and S were on average 6 to 7% larger than all-electron PySCF's, by up to 0.6 eV, and some metals' were off by as large a share or more. A small shift whose initial- and final-state parts nearly cancel can be off by a larger one. A member with unlike atoms of an element gives the sort that its note names. Unless the quantity names an element, that atom can be of another element from one member to the next, as the one that binds comes first. Outside metals each face has its own zero, its vacuum level, so a change of binding energy between faces includes that of their potentials, and spectra wouldn't show it as it stands. Members can differ in their site and coverage, and their own records have the known errors."], "members": [{"member": "bare Ru(0001)", "note": "3d5/2 of As in AsH3, bonded to 3 H, and to Ru of the surface; its sort is unchecked against measurements", "r²SCAN": 42.47, "RPBE": 42.44, "PBEsol": 42.34}, {"member": "Ru(0001), with a quarter layer of O in hcp hollows (2×2)", "note": "3d5/2 of As in AsH3, bonded to 3 H, and to Ru of the surface; its sort is unchecked against measurements", "r²SCAN": 42.36, "RPBE": 42.37, "PBEsol": 42.28}], "agreement": {"margin": 0.1, "all methods": {"on_each_member's_sign": {"agree": 2, "disagree": 0}, "on_each_pair's_order": {"agree": 0, "disagree": 0, "too_close_to_tell": 1}}, "RPBE against r²SCAN": {"on_each_member's_sign": {"agree": 2, "disagree": 0}, "on_each_pair's_order": {"agree": 0, "disagree": 0, "too_close_to_tell": 1}, "mean_difference": -0.01, "mean_absolute_difference_as_percent_of_the_mean_size": 0.0, "mean_absolute_difference_in_changes_between_members_as_percent_of_their_mean_size": 36.4}, "PBEsol against r²SCAN": {"on_each_member's_sign": {"agree": 2, "disagree": 0}, "on_each_pair's_order": {"agree": 0, "disagree": 0, "too_close_to_tell": 1}, "mean_difference": -0.105, "mean_absolute_difference_as_percent_of_the_mean_size": 0.2, "mean_absolute_difference_in_changes_between_members_as_percent_of_their_mean_size": 45.5}}}, {"quantity": "shift from free AsH3's As bonded to 3 H, in eV", "methods_and_checks": ["Plane-wave PAW DFT in VASP 6.6.1, as the difference of total energies with and without a core hole, corrected on a surface for the hole's periodic images. Each functional takes the same structure, which r²SCAN+rVV10 in our DFT code relaxed, mostly from a learned potential's proposal. Each element's binding energies are tied to one measured line, so the functionals' agreement on their size shows little, and it's their changes between members that test them. The runs have a frozen core, and on our test molecules r²SCAN's 2p shifts of Al, Si, P and S were on average 6 to 7% larger than all-electron PySCF's, by up to 0.6 eV, and some metals' were off by as large a share or more. A small shift whose initial- and final-state parts nearly cancel can be off by a larger one. A member with unlike atoms of an element gives the sort that its note names. Unless the quantity names an element, that atom can be of another element from one member to the next, as the one that binds comes first. Outside metals each face has its own zero, its vacuum level, so a change of binding energy between faces includes that of their potentials, and spectra wouldn't show it as it stands. Members can differ in their site and coverage, and their own records have the known errors."], "members": [{"member": "bare Ru(0001)", "note": "3d5/2 of As in AsH3, bonded to 3 H, and to Ru of the surface; counted from free AsH3's As bonded to 3 H; its sort is unchecked against measurements", "r²SCAN": -1.43, "RPBE": -1.62, "PBEsol": -1.39}, {"member": "Ru(0001), with a quarter layer of O in hcp hollows (2×2)", "note": "3d5/2 of As in AsH3, bonded to 3 H, and to Ru of the surface; counted from free AsH3's As bonded to 3 H; its sort is unchecked against measurements", "r²SCAN": -1.38, "RPBE": -1.53, "PBEsol": -1.32}], "agreement": {"margin": 0.1, "all methods": {"on_each_member's_sign": {"agree": 2, "disagree": 0}, "on_each_pair's_order": {"agree": 0, "disagree": 0, "too_close_to_tell": 1}}, "RPBE against r²SCAN": {"on_each_member's_sign": {"agree": 2, "disagree": 0}, "on_each_pair's_order": {"agree": 0, "disagree": 0, "too_close_to_tell": 1}, "mean_difference": -0.17, "mean_absolute_difference_as_percent_of_the_mean_size": 12.1, "mean_absolute_difference_in_changes_between_members_as_percent_of_their_mean_size": null}, "PBEsol against r²SCAN": {"on_each_member's_sign": {"agree": 2, "disagree": 0}, "on_each_pair's_order": {"agree": 0, "disagree": 0, "too_close_to_tell": 1}, "mean_difference": 0.05, "mean_absolute_difference_as_percent_of_the_mean_size": 3.6, "mean_absolute_difference_in_changes_between_members_as_percent_of_their_mean_size": null}}}, {"quantity": "shift from the substrate's own line, of a surface atom that the species has changed, in eV", "methods_and_checks": ["Plane-wave PAW DFT in VASP 6.6.1, as the difference of total energies with and without a core hole, corrected on a surface for the hole's periodic images. Each functional takes the same structure, which r²SCAN+rVV10 in our DFT code relaxed, mostly from a learned potential's proposal. Each element's binding energies are tied to one measured line, so the functionals' agreement on their size shows little, and it's their changes between members that test them. The runs have a frozen core, and on our test molecules r²SCAN's 2p shifts of Al, Si, P and S were on average 6 to 7% larger than all-electron PySCF's, by up to 0.6 eV, and some metals' were off by as large a share or more. A small shift whose initial- and final-state parts nearly cancel can be off by a larger one. A member with unlike atoms of an element gives the sort that its note names. Unless the quantity names an element, that atom can be of another element from one member to the next, as the one that binds comes first. Outside metals each face has its own zero, its vacuum level, so a change of binding energy between faces includes that of their potentials, and spectra wouldn't show it as it stands. Members can differ in their site and coverage, and their own records have the known errors."], "members": [{"member": "bare Ru(0001)", "note": "3d5/2 of surface Ru bonded to 9 Ru, and to As of the species; its sort is unchecked against measurements", "r²SCAN": -0.27, "RPBE": -0.26, "PBEsol": -0.26}, {"member": "Ru(0001), with a quarter layer of O in hcp hollows (2×2)", "note": "3d5/2 of surface Ru bonded to 9 Ru, and to As of the species; its sort is unchecked against measurements", "r²SCAN": -0.36, "RPBE": -0.34, "PBEsol": -0.33}], "agreement": {"margin": 0.1, "all methods": {"on_each_member's_sign": {"agree": 2, "disagree": 0}, "on_each_pair's_order": {"agree": 0, "disagree": 0, "too_close_to_tell": 1}}, "RPBE against r²SCAN": {"on_each_member's_sign": {"agree": 2, "disagree": 0}, "on_each_pair's_order": {"agree": 0, "disagree": 0, "too_close_to_tell": 1}, "mean_difference": 0.015, "mean_absolute_difference_as_percent_of_the_mean_size": 4.8, "mean_absolute_difference_in_changes_between_members_as_percent_of_their_mean_size": null}, "PBEsol against r²SCAN": {"on_each_member's_sign": {"agree": 2, "disagree": 0}, "on_each_pair's_order": {"agree": 0, "disagree": 0, "too_close_to_tell": 1}, "mean_difference": 0.02, "mean_absolute_difference_as_percent_of_the_mean_size": 6.3, "mean_absolute_difference_in_changes_between_members_as_percent_of_their_mean_size": null}}}]}